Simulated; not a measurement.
{"formula": "La2IrAgC", "space_group": "P4/mmm", "property": "optical response and colour of a metal", "method": {"name": "r²SCAN", "program": "dft", "known_error": "In our tests on 21 metals, its reflectance near 633 nm missed the measured one by 4 percentage points in the median, but by 19 to 28 in copper, TiN and AuAl₂, and in an earlier test by 38 in VN."}, "notes": ["The spectrum is that of independent particles, without local fields or spin–orbit coupling. The free electrons' damping isn't calculated, but taken as 0.1 eV. The transitions between bands are smeared by 0.1 eV, and their lifetimes, which would smooth peaks and dips, are left out.", "A reflectance is a flat surface's at normal incidence, and the colour is that of its mirror reflection in daylight. They and ε are means over polarisations. The film is free-standing and has that mean ε, and the sunlight is AM1.5G. The sphere is far smaller than the wavelength, and a value for a range is a mean over photon energy. The dip is the lowest clear local minimum from 390 to 750 nm, and its place is only rough.", "r²SCAN puts the filled d bands of Ag too high, so any transitions from them begin too low, in a true metal by some tenths of an eV. r²SCAN misplaces the f levels of La, so the transitions from or to them are unreliable.", "The lowest plasmon is taken as the first energy at which ε₁ rises through zero with an ε₂ under 2, or under 5 if that zero is sharp. The strongest peak of energy loss can lie far higher. Over 8 eV ε₁ often grazes zero, so the plasmon can be many eV wide, and another zero could have counted. Its energy hasn't been tested against measurement."], "values": {"unscreened_plasma_energy_of_free_electrons_eV": 4.0, "least_unscreened_plasma_energy_over_polarisations_eV": 3.72, "polarisation_of_plasmon_and_onset": "along c", "lowest_plasmon_eV": 8.15, "interband_onset_eV": null, "reflectance_percent": {"450 nm": 49, "550 nm": 45, "633 nm": 57, "650 nm": 57}, "permittivity_at_633_nm": {"ε1": -5.9, "ε2": 16}, "dip_in_reflectance": {"wavelength_nm": 560, "reflectance_percent": 45}, "interband_ε2": {"0.5 eV": 22, "0.75 eV": 26, "1 eV": 20, "1.25 eV": 16, "1.5 eV": 21, "2 eV": 14, "3 eV": 7.3, "5 eV": 7.3}, "plasmonic_quality_−ε1/ε2_at_633_nm": 0.37, "colour_CIELAB": {"L*": 75, "a*": 4, "b*": 0, "C*": 4}, "sunlight_absorbed_by_an_opaque_piece_percent": 48, "daylight_through_a_10_nm_film_percent": 34, "width_of_hyperbolic_range_eV": 0.0, "absorption_of_a_small_sphere_in_water_um2_per_um3": {"400 to 700 nm": 23, "700 to 1350 nm": 6.3}, "mean_interband_ε2_from_800_to_2500_nm": 21}, "structure": {"cell": {"a": 5.396, "c": 3.863}, "sites": [["La", "2e", 0, 0.5, 0.5], ["Ir", "1a", 0, 0, 0], ["Ag", "1c", 0.5, 0.5, 0], ["C", "1b", 0, 0, 0.5]], "relaxed_in": "r²SCAN", "starting_structure": "a calculated one from the Open Quantum Materials Database"}, "ground_state": {"method": "r²SCAN", "program": "dft", "energy_above_hull_meV_per_atom": 0, "magnetic_order": "none"}, "notes_on_the_results": {"notes": ["The free electrons' plasma energy is 4.00 eV (3.7 across c and 4.5 along c). The plasmon is given for light polarised along c, where the crystal conducts best. That polarisation's ε₁ first rises through zero at 1.27 eV, but with an ε₂ of 23 that is too damped to count as a plasmon. The lowest zero that is sharp, or has little loss, is the plasmon at 8.15 eV.", "Up to 8 eV, the mean ε₂ of the transitions between bands has local peaks of 27 at 0.7 eV, 22 at 1.7 eV and 8.3 at 4.8 eV. For light polarised along c, the ε₂ of the transitions between bands is already over 1 at 0.3 eV, the lowest energy that is looked at, so no onset is given. A clear window, in which it stays under 1 just above the plasmon, is looked for only where the plasmon lies under 5 eV.", "At 633 nm, by axis, ε is −2.5 + 13i across c and −13 + 22i along c. Depending on the polarisation, it reflects 51% across c and 68% along c, a contrast of 17 points.", "Between 0.5 and 5 eV, a small sphere of it in water absorbs with its most prominent peak at 2.93 eV, where its cross-section for each volume is 40 μm² per μm³ and ε is −2.9 + 5.0i for the polarisation that absorbs most. By 5 eV that cross-section has risen further, to 58. The sphere's plasmon needs ε₁ near −3.5 and a small ε₂.", "From 5.11 eV to 6.02 eV, ε₁ is negative for one polarisation and positive for another, and that is the widest of several such stretches. But to count as hyperbolic it has to be larger in size than ε₂ in both, and no such range is 0.05 eV wide. Within that stretch it comes nearest at 5.77 eV, where ε is 0.51 + 5.3i across c and −0.56 + 5.9i along c."]}, "run_times": {"this_property": ["r²SCAN single point with independent-particle optics (5 atoms, 504 k-points, 252-point k-mesh for the optics, 95 bands, k·p interpolation between the k-points): 47 s on 4 vCPUs (AMD EPYC)."]}}